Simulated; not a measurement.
{"formula": "Cu2O", "space_group": "Pn-3m", "property": "a dopant's or impurity's charge states, levels and formation energy", "of": {"defect": "Ba on Cu's site"}, "series": ["Guests on Cu's site in Cu2O (Pn-3m)", "Ba on Cu's site in different crystals"], "results": {"r²SCAN": {"method": {"name": "r²SCAN supercell at one k-point, searched from several starting structures in PBEsol, corrected for its size, and set against HSE06's band edges, with the energies of the states that are stable or nearly so from a larger supercell of 120 atoms", "program": "VASP 6.6.1 for the supercells and the alignment of the band edges, and our DFT code for the host's permittivities, gap in HSE06 and competing phases, with our own scripts for the search, the relaxations and the size correction", "known_error": "As it's run here, 16 levels of single donors were 0.12 eV from measured ones on average, or 39% of their mean depth. It gave no value for 4 more, which may be the harder ones. The tests of the method as it's run here weren't blind: the calculation, and our rules for which values count, were refined after results on those cases had been seen, though nothing was fitted to them. With earlier builds and no larger supercell, a blind test missed our pass mark on 20 donors, whose depths were 0.15 eV from measured ones on average (75% of the mean depth). Formation energies were checked only for 8 interstitial 3d metals in Si, and were 0.43 eV (16%) from measured ones on average, and mostly too low.", "formation_energies": "They are VASP's, all raised by 0.06 eV, which is our DFT code's difference from it on single points at a charge of +1, each with its own elements. That is because VASP's PAW files here are lighter."}, "values": {"host_band_gap_in_HSE06_eV": 2.03, "stable_charges": [1, 0], "further_charges_may_be_stable": true, "transition_levels": [{"charges": "+1/0", "rests_on": "a hydrogen-like model with r²SCAN's band mass", "above_valence_band_eV": 1.88, "below_conduction_band_eV": 0.15, "kind": "shallow donor"}], "formation_energy_with_fermi_level_at_valence_band_top_eV": {"+1": 0.69, "0": 2.57}, "formation_energy_with_fermi_level_in_mid_gap_eV": 1.7, "growth_for_these_energies": {"favours_the_defect": "most", "chemical_potentials_from_elements_at_0_K_eV": {"Ba": -4.32, "Cu": 0.0}, "in_equilibrium_with": ["the phases into which the crystal would decompose, in its place", "elemental Cu", "solid CuO from the Materials Project", "solid BaCu₂O₂ from the Materials Project"]}}, "bader_charges": {"method": "Bader's partition of r²SCAN's density in our DFT code, on VASP's structures and spins, in units of e. They are usually much smaller than formal charges.", "by_the_cell's_charge": {"+1": {"guest": 1.47, "atom_that_it_replaces": 0.57, "nearest_neighbours": [{"element": "O", "count": 4, "mean_charge": -1.17, "in_the_perfect_crystal": -1.15}]}}}, "second_code": {"method": "Our DFT code repeated the stable states in r²SCAN as single points on VASP's structures and spins, with its own PAW files and its own energies of the elements. It then searched each for a lower electronic state, with the spin free and the atoms held. The structures, the band edges, any change in a larger supercell and any hydrogen-like estimate are taken from the first calculation, so those aren't checked.", "formation_energy_from_the_elements_in_mid_gap": {"VASP_eV": -2.68, "dft_eV": -2.62, "difference_as_percent": 2.3}, "search_by_charge": {"+1": "It found no state more than 0.05 eV lower."}}}, "HSE06": {"method": {"name": "HSE06 supercell at one k-point, with the atoms relaxed from where r²SCAN left them after a search in PBEsol, and corrected for its size, with r²SCAN's changes of energy in a larger supercell of 120 atoms", "program": "Our DFT code, after the semilocal runs in VASP 6.6.1, with our own scripts for the search, the relaxations and the size correction", "known_error": "As it's run here, 19 levels of single donors were 0.10 eV from measured ones on average, or 32% of their mean depth. It gave no value for 1 more, which may be the harder ones. The tests of the method as it's run here weren't blind: the calculation, and our rules for which values count, were refined after results on those cases had been seen, though nothing was fitted to them. With an earlier build of VASP, no larger supercell and the atoms held, a blind test missed our pass mark on 20 donors, whose depths were 0.13 eV from measured ones on average (59% of the mean depth)."}, "values": {"host_band_gap_eV": 2.03, "stable_charges": [1, 0], "further_charges_may_be_stable": true, "transition_levels": [{"charges": "+1/0", "rests_on": "a hydrogen-like model with r²SCAN's band mass", "above_valence_band_eV": 1.88, "below_conduction_band_eV": 0.15, "kind": "shallow donor"}]}}, "DD-RSH-CAM": {"method": {"name": "DD-RSH-CAM supercell at one k-point, with the atoms relaxed from where r²SCAN left them after a search in PBEsol, and corrected for its size, with r²SCAN's changes of energy in a larger supercell of 120 atoms", "program": "Our DFT code, after the semilocal runs in VASP 6.6.1, with our own scripts for the search, the relaxations and the size correction", "known_error": "As it's run here, 20 levels of single donors were 0.15 eV from measured ones on average, or 50% of their mean depth, and mostly too deep. The tests of the method as it's run here weren't blind: the calculation, and our rules for which values count, were refined after results on those cases had been seen, though nothing was fitted to them. With an earlier build of VASP, no larger supercell and the atoms held, a blind test missed our pass mark on 17 donors, whose depths were 0.19 eV from measured ones on average (79% of the mean depth)."}, "values": {"host_band_gap_eV": 2.34, "stable_charges": [1, 0], "further_charges_may_be_stable": true, "transition_levels": [{"charges": "+1/0", "rests_on": "a hydrogen-like model with r²SCAN's band mass", "above_valence_band_eV": 2.19, "below_conduction_band_eV": 0.15, "kind": "shallow donor"}]}}}, "agreement": "The functionals r²SCAN, HSE06 and DD-RSH-CAM agree that this defect can turn positive (a donor level), and that it is stable at a charge of +1 and 0. A level counts here however deep it is, and needn't dope the crystal. Further charges may be stable in each. The one level that can be compared is (+1/0): r²SCAN, HSE06 and DD-RSH-CAM make it shallow by the same hydrogen-like model, and differ by 1% of the gap. These results aren't independent: the hybrids start from r²SCAN's structures and spins, or from each other's, and try no other charge, and r²SCAN takes HSE06's band edges.", "formation_energy_from_the_elements_in_mid_gap": {"about": "The guest comes from its element at 0 K, and any atom that it replaces returns to its own, so no compound limits their chemical potentials. The Fermi level is in the middle of HSE06's gap, and each method has its own lowest charge there. The elements have r²SCAN's structures and magnetic orders in each method, but for weak moments and moves worth under 0.05 eV, and any change that r²SCAN found in a larger supercell is added in each. Unless it's noted otherwise, the r²SCAN and rev-vdW-DF2 values are VASP's, shifted by our DFT code's difference from it on single points in r²SCAN. The HSE06 value comes from the same code and supercells as its levels, with no dispersion forces. The rev-vdW-DF2 value comes from single points in VASP on r²SCAN's structures and spins, at each charge within 0.5 eV of the lowest in r²SCAN. HSE06's and rev-vdW-DF2's formation energies haven't been checked against measurements.", "r²SCAN": {"program": "VASP, shifted towards our DFT code", "charge": 1, "energy_eV": -2.62}, "HSE06": {"program": "our DFT code", "charge": 1, "energy_eV": -1.67, "by_charge_with_fermi_level_at_valence_band_top_eV": {"+1": -2.68}}, "rev-vdW-DF2": {"program": "VASP, shifted towards our DFT code", "charge": 1, "energy_eV": -2.43}, "agreement": {"on_the_sign": "they agree", "spread_eV": 0.95, "spread_as_percent_of_the_mean_size": 42}}, "explaining_quantities": {"about": "These are for the first supercell, and the charges that came out stable, except those whose energy is only an estimate. Each functional relaxes from the last one's structure, and stops once it's predicted to gain under 8 meV more (16 in r²SCAN, after its first step), so distances may be a few hundredths of an Å off its own minimum, or still the last one's. One k-point can split bonds that should be equal, by as much as 6% for a soft centre in a narrow gap, and so a splitting of that size doesn't show a real distortion. A guest's move off its site may be false too. Orbitals are Kohn–Sham ones at the supercell's one k-point, which misses the band edges, and count from that functional's own valence-band top with no correction for the cell's charge, so they aren't transition levels. The nearest atoms needn't all be bonded.", "host_band_edges_on_r²SCAN's_structure_with_the_mean_potentials_aligned": {"r²SCAN": {"valence_band_top_eV": 0.0, "conduction_band_bottom_eV": 0.79}, "HSE06": {"valence_band_top_eV": -0.82, "conduction_band_bottom_eV": 1.21}}, "host_static_permittivity_in_r²SCAN_principal_values": [9.2, 9.2, 9.2], "r²SCAN": {"moments_and_shares": "within VASP's atomic spheres", "nearest_atoms_of_the_replaced_atom_Å": {"O": [1.84, 1.84]}, "by_charge": {"+1": {"nearest_atoms_Å": {"O": [2.48, 2.48, 2.73, 2.81]}, "guest_off_its_site_Å": 0.66, "largest_move_of_a_host_atom_Å": 0.8, "the_cell's_moment_μB": 0, "highest_filled_orbital": {"eV": -0.17, "percent_on_the_guest": 0}, "lowest_empty_orbital": {"eV": 1.1, "percent_on_the_guest": 0}}}}, "HSE06": {"moments_and_shares": "Hirshfeld's and Voronoi's, in our DFT code", "nearest_atoms_of_the_replaced_atom_Å": {"O": [1.84, 1.84]}, "by_charge": {"+1": {"nearest_atoms_Å": {"O": [2.46, 2.47, 2.74, 2.87], "Cu": [3.03, 3.04, 3.07]}, "guest_off_its_site_Å": 0.72, "largest_move_of_a_host_atom_Å": 0.7, "the_cell's_moment_μB": 0, "highest_filled_orbital": {"eV": -0.15, "percent_on_the_guest": 0}, "lowest_empty_orbital": {"eV": 2.32, "percent_on_the_guest": 2}}}}, "DD-RSH-CAM": {"moments_and_shares": "Hirshfeld's and Voronoi's, in our DFT code", "nearest_atoms_of_the_replaced_atom_Å": {"O": [1.84, 1.84]}, "by_charge": {"+1": {"nearest_atoms_Å": {"O": [2.44, 2.46, 2.72, 2.86], "Cu": [3.0, 3.02]}, "guest_off_its_site_Å": 0.75, "largest_move_of_a_host_atom_Å": 0.71, "the_cell's_moment_μB": 0, "highest_filled_orbital": {"eV": -0.09, "percent_on_the_guest": 0}, "lowest_empty_orbital": {"eV": 2.72, "percent_on_the_guest": 2}}}}}, "structure": {"host": {"relaxed_in": "r²SCAN", "relaxed_by": "our DFT code", "origin_choice": 2, "cell": {"a": 4.247}, "sites": [["Cu", "4b", 0, 0, 0], ["O", "2a", 0.25, 0.25, 0.25]], "starting_structure": "a measured one from the Crystallography Open Database"}, "defect_in_r²SCAN": {"supercell_vectors_Å": [[0.0, -4.247, -8.493], [-8.493, 0.0, 4.247], [-4.247, 8.493, 0.0]], "the_16_nearest_atoms_from_the_guest_by_charge_Å": {"+1": [["O", 1.94, 0.95, 1.2], ["O", -0.73, -1.75, -1.6], ["O", -2.52, 0.64, 0.84], ["O", -0.48, 2.54, -1.09], ["Cu", 0.87, 2.0, 2.26], ["Cu", -2.07, -0.42, 2.36], ["Cu", -2.2, 2.26, -0.2], ["Cu", 0.57, 1.96, -2.53], ["Cu", -1.8, -0.69, -2.63], ["O", -0.51, -1.31, 2.98], ["Cu", -1.76, -2.75, -0.46], ["Cu", 0.48, -2.59, 2.12], ["Cu", 2.89, 1.88, -0.04], ["Cu", 2.87, -0.3, 2.13], ["Cu", 2.66, -0.45, -2.38], ["Cu", 2.62, -2.58, -0.14]]}}}, "notes": {"on all the methods": ["Charges from +1 to −1 were calculated, in a supercell of 54 atoms whose images lie 9.5 Å apart. There, at one mean-value k-point, away from Γ, VASP relaxed 22 defect structures with PBEsol, and then, with r²SCAN, the best at each charge that the defect held. A relaxation stops, often at its first step in the second functional, once it is predicted to gain under 4 meV more in the first or 8 meV in the second (16 after its first step), and that gain is counted. One that runs out of steps may have up to 50 meV left. The size correction (after Kumagai and Oba) uses a static permittivity of 9.2. Of the structures in PBEsol, 12 began from random distortions, at a charge of +1. Where PBEsol left other forms near the best there, the lowest few were relaxed in r²SCAN too. That stage found no clearly lower state that is counted. Since the first supercell's size can decide between close structures, one more of them, at a charge of +1, was relaxed in r²SCAN in a larger one too. No clearly lower state came of that.", "At a charge of −1 the extra electrons spread widely from each of the search's usual starting structures that settled in PBEsol, whose conduction band lies too low. So three distorted starting structures were relaxed again at a k-point where that band lies 0.52 eV higher. None gave a settled structure with those electrons localised in the gap. A DX centre isn't ruled out.", "Only the nearest neighbours are listed, so longer bonds may be left out.", "Every value leaves out spin–orbit coupling, which in r²SCAN narrows the host's gap by 0.09 eV (11%).", "The host was relaxed with its symmetry kept. On a coarser k-mesh that both codes took, VASP's gap with the supercell's PAW files differs from our DFT code's in HSE06 by +0.007 eV (+0.4%), and in DD-RSH-CAM by +0.018 eV (+0.8%).", "DD-RSH-CAM's share of exact exchange comes from the electronic permittivity in r²SCAN, and wasn't made self-consistent. Fitted to the screening in the random-phase approximation on r²SCAN's bands, its inverse range is 1.37 Å⁻¹.", "The search can still miss a lower structure. In 91 settled defects of a random sample, twelve further random starting structures at each charge that they held lowered the least energy at some Fermi level by over 0.1 eV in 11, in r²SCAN's first supercell. The median of those falls was 0.4 eV (17% of the gap), and the largest 1.9 eV. Counting unstable charges too, 27 of 424 states fell by over 0.1 eV. This record's values include no such further random structures.", "To scale any error here, 0.1 eV is 4.9% of this crystal's gap in HSE06. The tests and other runs of ours that the methods' notes cite mostly used earlier builds of the programs."], "on r²SCAN": ["Aligned by the mean electrostatic potential, HSE06's valence-band top lies 0.82 eV below r²SCAN's, and its conduction-band bottom 0.42 eV above r²SCAN's, whose gap is 0.79 eV with the supercell's settings. Unless it is said below, a deep level stays put while those edges move, so its depth changes by that edge's shift.", "With r²SCAN, VASP also relaxed the states that are stable or nearly so in a larger supercell, of 120 atoms whose images lie 12.7 Å apart, and corrected them likewise. That changed their energies by −0.07 eV at +1. The results include those changes, while the structures are the first cell's. Any other charge takes the change of the nearest one that was repeated. Counting from the valence-band top, the first cell alone gave (+1/0) shallow, about 0.15 eV from the conduction-band bottom by a hydrogen-like model.", "The level (+1/0) is shallow: no deeper state of its electron was found by a search that began in PBEsol, and a hydrogen-like model with a calculated band mass of 0.92 free-electron masses binds it by roughly 0.15 eV.", "At a charge of +1, it has 4 O at 2.48 to 2.81 Å, where Cu had 2 O at 1.84 Å, and lies 0.7 Å off the site, and 2 Cu atoms have moved 0.6 to 0.8 Å away from the defect's site.", "These energies put the crystal 34 meV per atom above its competing phases of other formulas, so it is taken as level with them, which narrows the chemical potentials' range or fixes them.", "O₂ is taken as no richer than at 1000 K and 1 bar, and all else is at 0 K.", "The supercell's shape and volume were held, and the strain around this Ba reaches its images, so the formation energies may be too high or too low.", "The chemical potentials rest on energies at 0 K in r²SCAN, by our DFT code, of the elements, the host and any competing phases, each relaxed within its symmetry and searched for lower magnetic states in small cells. Those phases were picked from lists of known and predicted crystals by earlier calculations and learned potentials' estimates, so one may have been missed. Unmeasured cells that seem to be only the host with a little of the guest weren't counted."], "on HSE06": ["Our DFT code then relaxed the perfect cell and two of the defect's structures in HSE06, on the same lattice. The perfect cell's atoms moved by up to 0.01 Å, which gained 0.01 eV, and the defect's structures were given the same moves beforehand. The valence-band top is the perfect cell's highest level, moved by HSE06's step from its k-point to the true top, and the gap of 2.0 eV is HSE06's by our DFT code.", "At each structure's end our DFT code searched for a lower electronic state, with the net spin free. The atoms were held in that search, so it can miss a state that is lower only once they have moved. For the states that count it found none more than 0.03 eV lower.", "With r²SCAN, VASP also relaxed the states that are stable or nearly so in a larger supercell, of 120 atoms whose images lie 12.7 Å apart, and corrected them likewise. That changed their energies by −0.07 eV at +1. HSE06 wasn't run in that cell, and its energies at those charges are given the same changes. Any other charge takes the change of the nearest one that was repeated.", "As the Fermi level rises through the gap, the defect's charge goes from +1 to 0. (+1/0) is shallow: no deeper state of its electron was found, and a hydrogen-like model with a calculated band mass of 0.92 free-electron masses binds it by roughly 0.15 eV. No negative state was found to be stable in the gap.", "Counting from the valence-band top, the study from r²SCAN's energies, in the same gap, has (+1/0) shallow, about 0.15 eV from the conduction-band bottom by a hydrogen-like model.", "At a charge of +1, it has 4 O at 2.46 to 2.87 Å, where Cu had 2 O at 1.84 Å, and lies 0.7 Å off the site, and one Cu atom has moved 0.7 Å away from the defect's site.", "In HSE06 some of the charge is in a band at a charge of 0, so that state is left out.", "The defect's own relaxation in HSE06 gained 0.16 eV at +1.", "These further numbers aren't settled. A state at a charge of 0 isn't counted, since some of the charge is in a band. If it is counted, then by HSE06's own states, at +1 and 0, (+1/0) lies 0.10 eV below the conduction-band bottom. The energy of so spread an electron depends on the cell. At its one k-point, the perfect crystal's lowest empty level lies 0.37 eV above the conduction-band bottom, and the electron gains up to 0.19 eV by exchange with itself.", "A shallow level's depth isn't the hybrid's own, since the model takes the mass and permittivity that the study in r²SCAN used."], "on DD-RSH-CAM": ["Our DFT code then relaxed the perfect cell and two of the defect's structures in DD-RSH-CAM, on the same lattice. The perfect cell's atoms moved by up to 0.01 Å, which gained 0.01 eV, and the defect's structures were given the same moves beforehand. The valence-band top is the perfect cell's highest level, moved by DD-RSH-CAM's step from its k-point to the true top, and the gap of 2.3 eV is DD-RSH-CAM's by our DFT code. DD-RSH-CAM's share of exact exchange falls from 100% at short range to 12% at long range, which is the inverse of the crystal's electronic permittivity, and is half way between at 0.3 Å. In our tests DD-RSH-CAM gives Cu₂O its measured gap, but makes those of CuCl, CuBr and CuI 0.5 to 0.8 eV too wide.", "At each structure's end our DFT code searched for a lower electronic state, with the net spin held, since that search didn't finish in the perfect cell. The atoms were held in that search, so it can miss a state that is lower only once they have moved. For the states that count it found none more than 0.03 eV lower.", "With r²SCAN, VASP also relaxed the states that are stable or nearly so in a larger supercell, of 120 atoms whose images lie 12.7 Å apart, and corrected them likewise. That changed their energies by −0.07 eV at +1. DD-RSH-CAM wasn't run in that cell, and its energies at those charges are given the same changes. Any other charge takes the change of the nearest one that was repeated.", "As the Fermi level rises through the gap, the defect's charge goes from +1 to 0. (+1/0) is shallow: no deeper state of its electron was found, and a hydrogen-like model with a calculated band mass of 0.92 free-electron masses binds it by roughly 0.15 eV. No negative state was found to be stable in the gap.", "Counting from the valence-band top, the study from r²SCAN's energies, in HSE06's gap of 2.0 eV, has (+1/0) shallow, about 0.15 eV from the conduction-band bottom by a hydrogen-like model.", "At a charge of +1, it has 4 O at 2.44 to 2.86 Å, where Cu had 2 O at 1.84 Å, and lies 0.8 Å off the site, and one Cu atom has moved 0.7 Å away from the defect's site.", "In DD-RSH-CAM some of the charge is in a band at a charge of 0, so that state is left out.", "The defect's own relaxation in DD-RSH-CAM gained 0.29 eV at +1.", "These further numbers aren't settled. A state at a charge of 0 isn't counted, since some of the charge is in a band. If it is counted, then by DD-RSH-CAM's own states, at +1 and 0, (+1/0) lies 0.22 eV below the conduction-band bottom. The energy of so spread an electron depends on the cell. At its one k-point, the perfect crystal's lowest empty level lies 0.43 eV above the conduction-band bottom, and the electron gains up to 0.25 eV by exchange with itself.", "A shallow level's depth isn't the hybrid's own, since the model takes the mass and permittivity that the study in r²SCAN used."]}, "run_times": ["HSE06 single point, with a search for lower states, in our DFT code (54 atoms): 329 s on 8 vCPUs (AMD EPYC).", "HSE06 relaxation, with a search for lower states, in our DFT code, 3 runs (54 atoms): 165 to 1,701 s each on 8 vCPUs (AMD EPYC, Intel Xeon).", "HSE06 band edges of the host in our DFT code (6 atoms): 7 s on 16 vCPUs (AMD EPYC).", "DD-RSH-CAM single point, with a search for lower states, in our DFT code (54 atoms): 2,139 s on 8 vCPUs (AMD EPYC).", "DD-RSH-CAM relaxation, with a search for lower states, in our DFT code, 4 runs (54 atoms): 234 to 4,050 s each on 8 vCPUs (AMD EPYC, Intel Xeon).", "DD-RSH-CAM band edges of the host in our DFT code (6 atoms): 8 s on 16 vCPUs (AMD EPYC).", "HSE06 single point of a reference in our DFT code, 2 runs (1 atoms): 19 to 38 s each on 8 vCPUs (AMD EPYC).", "r²SCAN single point, with a search for lower states, in our DFT code, 2 runs (54 atoms): 30 to 105 s each on 8 vCPUs (AMD EPYC, Intel Xeon).", "r²SCAN single point of a reference in our DFT code, 2 runs (1 atoms): 2 to 4 s each on 8 vCPUs (AMD EPYC)."]}